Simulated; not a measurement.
{"formula": "AgSb2Te4", "space_group": "R-3m", "property": "one free layer's structure and bands, and the energy to peel it off the crystal", "method": {"name": "r²SCAN+rVV10", "program": "dft", "known_error": "In our tests its exfoliation energies lay within the wide scatter of measurements for three crystals and 35% under the one measurement for a fourth, and of gapless layers only graphene has been compared, whose work function it put 0.3 eV too low."}, "notes": ["The layer's values leave out spin–orbit coupling.", "The shortest contact between the crystal's layers is Te–Te.", "The layer was relaxed with about 14 Å of vacuum between its images, keeping its symmetry, and wasn't tested for distortions or unstable vibrations. Its cell is converged to about 0.3% by its stress, with any steps made between relaxations in fixed cells.", "The space group and the ground state are the bulk crystal's, as are the sizes of the errors in the later notes, though their warnings about the method hold for the layer too."], "values": {"exfoliation_energy_meV_per_Å2": 22.5, "exfoliation_energy_meV_per_atom": 50, "layer_band_gap_eV": 0.0, "layer_states_at_fermi_level_per_eV_per_atom": 0.44, "layer_work_function_eV": 4.9, "layer_magnetic_order": "none", "layer_thickness_between_outermost_nuclei_Å": 10.55, "layer_strain_when_freed_percent": -0.1, "layer_spacing_in_the_crystal_Å": 13.54, "shortest_contact_between_layers_Å": 3.83}, "structure": {"free_layer": {"layer_group_in_its_standard_setting": "p-3m1", "cell": {"a": 4.217, "b": 4.217, "gamma": 120.0}, "columns": ["element", "x", "y", "height_Å"], "atoms": [["Ag", 0.0, 0.0, 0.0], ["Sb", 0.6667, 0.3333, -3.55], ["Sb", 0.3333, 0.6667, 3.55], ["Te", 0.0, 0.0, -5.274], ["Te", 0.3333, 0.6667, -1.632], ["Te", 0.6667, 0.3333, 1.632], ["Te", 0.0, 0.0, 5.274]], "relaxed_in": "r²SCAN+rVV10"}, "bulk_crystal": {"cell": {"a": 4.224, "c": 40.619}, "sites": [["Ag", "3a", 0, 0, 0], ["Sb", "6c", 0, 0, 0.4209], ["Te", "6c", 0, 0, 0.1303], ["Te", "6c", 0, 0, 0.2931]], "relaxed_in": "r²SCAN+rVV10", "starting_structure": "a calculated one from the Alexandria database"}}, "ground_state": {"method": "r²SCAN+rVV10", "program": "dft", "energy_above_hull_meV_per_atom": 0, "magnetic_order": "none"}, "run_times": {"this_property": ["r²SCAN+rVV10 single point, 5 runs (7 atoms): from 11 s to 22 s (both of those: 845 k-points) on 16 vCPUs, summing to 82 s.", "r²SCAN+rVV10 single point, 2 runs (7 atoms, 169 k-points, spin-polarised, cell with vacuum): 48 to 55 s each on 4 vCPUs (AMD EPYC 7R43).", "r²SCAN+rVV10 single point (7 atoms, 845 k-points): 3 s on one H100 GPU.", "r²SCAN+rVV10 relaxation in a fixed cell, 2 runs (7 atoms, 169 k-points, cell with vacuum): 12 s (4 steps) and 12 s (5 steps) on 16 vCPUs (Intel Xeon).", "r²SCAN+rVV10 relaxation in a fixed cell (7 atoms, 169 k-points, cell with vacuum, 4 steps): 3 s on one H100 GPU.", "r²SCAN+rVV10 single point (7 atoms, 169 k-points, cell with vacuum): 16 s on 4 vCPUs (AMD EPYC).", "r²SCAN+rVV10 single point with band energies (7 atoms, 169 k-points, bands at 100 k-points, cell with vacuum): 15 s on 16 vCPUs (AMD EPYC).", "Together these used 40 vCPU-minutes and 6 s of an H100."]}}